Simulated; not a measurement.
{"formula": "YbZnSn", "space_group": "P6_3mc", "property": "Seebeck coefficient against doping and temperature", "of": {"carriers": "electrons"}, "method": {"name": "Boltzmann equation at a constant relaxation time, on HSE06's bands with spin–orbit coupling, as our own script fitted them to its levels and r²SCAN's", "program": "The DFT code and BoltzTraP2 26.3.1", "known_error": "In our tests on five undoped semimetals at 300 K, it had the wrong sign in two, and missed the measured coefficients by 8 to 79 μV/K, while it gave another, Fe₂VAl, a false gap of about 1 eV. In later tests with the DFT code on ScAs and WSi₂, whose bands overlap by over 1 eV, it had the right signs, and missed their small coefficients by up to 7 μV/K. Our only test on a doped crystal whose bands overlap by over 0.1 eV in r²SCAN was Cu₃SbSe₄, which is really a semiconductor, and there it missed measured coefficients by up to 370 μV/K."}, "notes": ["Each mass is that of one parabolic band with as many electrons and the same conductivity or Seebeck coefficient. Those are of the electrons alone, and count the undoped crystal's own among them.", "The values without an axis are for grains of all orientations side by side.", "While one sign of carrier conducts, the coefficient depends on how the relaxation time changes with energy, and not on its length. The second set of values has scattering in proportion to the density of states, which in doped crystals missed measurements by more, nearly always falling short, and sometimes had the wrong sign. Among undoped semimetals it had the measured sign in CoSi, NbP, NbAs, TaAs and ScAs, but on r²SCAN's bands not in Fe₂VAl.", "Doping only moves the Fermi level in the static crystal's bands, which is crude at 10²¹ per cm³. Phonon drag and polarons are left out, and whether the crystal can be so doped or so heated isn't calculated.", "The remaining notes are on the crystal's structure and ground state.", "r²SCAN binds trivalent Yb too weakly, by about 0.6 eV for each Yb atom beyond its usual error, and divalent YbCl₂ by 0.4, in our tests against measurement. It also puts Yb's filled 4f levels too high, which narrows the gap of a compound of divalent Yb or closes it."], "caution": "Some of these results are doubtful; see the notes after them.", "structure": {"cell": {"a": 4.626, "c": 7.368}, "sites": [["Yb", "2a", 0, 0, 0], ["Zn", "2b", "1/3", "2/3", 0.1885], ["Sn", "2b", "1/3", "2/3", 0.7751]], "relaxed_in": "r²SCAN", "starting_structure": "a measured one from the Crystallography Open Database"}, "values": {"seebeck_coefficient_microvolt_per_K": null}, "ground_state": {"method": "r²SCAN", "program": "dft", "energy_above_hull_meV_per_atom": 0, "magnetic_order": "none"}, "notes_on_the_results": {"notes": ["The fit to HSE06's levels misses by more than our check allows. So the figures are only a guide, and aren't counted as this crystal's values.", "The bands are r²SCAN's, corrected by a fit to HSE06's own levels at 62 k-points. Near the edges the fit misses a point that is left out of it by about 163 meV, on average.", "The bands have an overlap of 1.20 eV, against an overlap of 0.74 eV in r²SCAN with spin–orbit coupling. A narrow gap or an overlap can change much with the method, and these results with it. HSE06 places f bands only roughly, so these results would be unreliable if the narrow f bands of Yb lay near a band edge, which this calculation doesn't tell.", "Within 0.3 eV of their bottom, the conduction bands have minima at M (3 valleys). Near the valence band's top the fit misses one of HSE06's own levels by 123 meV. Near the conduction band's bottom the fit misses one of HSE06's own levels by 27 meV, so a valley there may be only the fit's, and the electrons' masses and coefficients may be well off. Valleys with a barrier of under 15 meV between them count as one.", "BoltzTraP2 interpolated the bands from 662 k-points that symmetry leaves distinct, and misses further points in and around the overlap by about 5 meV.", "If the real crystal has a gap, even HSE06 may leave it too narrow or closed, since the structure was relaxed without one, which can move the bonds that set it.", "The undoped crystal's own electrons and holes change the coefficient by 10 μV/K or more up to 10²¹ per cm³ at 300 K, up to 10²¹ at 600 K and up to 10²¹ at 900 K, and the second set's often at heavier doping and lower temperature too. Those values hang on the overlap, and on giving electrons and holes the same relaxation time.", "The undoped values hang on the overlap, and the coefficient above all on the assumption that electrons and holes have the same relaxation time. At 300 K the two sets disagree even in its sign, so the bands alone don't settle it.", "The highest power factor is sought among the dopings of 10¹⁷ to 10²¹ per cm³ that give the coefficient the carriers' own sign, and leave the Fermi level within 0.5 eV of the overlap. At 600 and 900 K it is still rising at one of those limits. At 300, 600 and 900 K its coefficient is under 100 μV/K in size, so the carriers' own conduction of heat would leave a poor thermoelectric.", "The remaining notes are on the crystal's structure and ground state.", "Learned potentials relaxed some other structures of this formula and put them higher, and DFT didn't calculate them, so one may still be lower.", "Spin–orbit coupling takes the ground state's density of states at the Fermi level from 0.30 to 2.35 per eV per atom. So large a change may come from a sharp peak, and is then unreliable."]}, "run_times": {"this_property": ["r²SCAN+SOC single point with band energies, 11 runs (6 atoms, 486 k-points): from 16 s (bands at 4 k-points) to 37 s (bands at 133 k-points) on 16 vCPUs (AMD EPYC), summing to 5.2 min.", "Gaussian-process model of a hybrid's correction to the bands, 5 runs: 2 to 9 s each on 4 vCPUs (AMD EPYC), summing to 20 s.", "HSE06+SOC single point with band energies, 4 runs (6 atoms, 48 k-points, light settings): from 6.9 min (bands at 12 k-points) to 9.1 min (bands at 18 k-points) on 16 vCPUs (AMD EPYC), summing to 31 min.", "BoltzTraP2, band interpolation and Boltzmann transport (6 atoms, 34 bands, 662 irreducible k-points): 46 s on 4 vCPUs (AMD EPYC).", "BoltzTraP2, band interpolation and search for valleys (6 atoms, 34 bands, 662 irreducible k-points): 28 s on 4 vCPUs (AMD EPYC).", "Together these used 9.8 vCPU-hours."]}}